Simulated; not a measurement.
{"step": "SiH3CH3* → CH3* + SiH3*", "covered_by": "CH3*, 14 in the cell, or 8.9 a nm²", "face": "IrSi(011)", "about": "Part of a network of reactions for the thermal atomic layer deposition of IrSi on itself. The slab was cut from the crystal at rev-vdW-DF2's lattice (a = 5.556, b = 3.295, c = 6.265 Å), and is 7.4 Å thick, with its lowest 50% of atoms held and Si outermost. In rev-vdW-DF2 it had the lowest surface energy, by only 1 to 3%, of 38 endings of 9 low-index faces that aren't polar, each in its smallest cell, at chemical potentials midway between those of the film's equilibria with its two neighbouring solids. In rev-vdW-DF2's tests of this slab with Cl, CO and an adatom, a finer k-mesh than the energies' moved an energy of adsorption by up to 0.03 eV (1.6%), and more held layers by 0.07 eV (4.1%), where the percentages are of those energies' mean size.", "method": "Plane-wave PAW DFT in our DFT code. rev-vdW-DF2 made the structures and vibrations, from starts that learned potentials proposed, and r²SCAN+rVV10, optB88-vdW and RPBE are single points on those structures. optB88-vdW is close kin to rev-vdW-DF2, so their agreement shows little. RPBE has no dispersion, so it binds large fragments too weakly, to the slab and to each other. A star marks what is adsorbed. Energies are electronic, with no zero-point energy unless they say so. PET-MAD ran with D3 dispersion. The slab is Ir48Si48, with its lowest 48 atoms held, in a cell of 1.57 nm² by 27.5 Å, with a dipole correction. Its k-mesh is 2×2 shifted for structures and 2×2 shifted for energies, which are extrapolated from a Gaussian smearing of 0.2 eV. Each energy had a search for lower electronic states. rev-vdW-DF2's also tested for a magnet, and the other methods have spin only where it found one. In a bond or a structure the slab's atoms are marked (s) and the layer's (l), and z is from the slab's highest atom under the layer alone. Atoms count as bonded within 1.22 times the sum of their covalent radii plus 0.1 Å, and hollows of different stacking aren't told apart. Wavenumbers are with the slab held still, so by the reduced mass the stretch of a bond to one of its atoms is too low, by up to about half where that atom is much the lighter. The layer is held still too, so the stretch of a heavy atom's bond to one of its light atoms can be several times too low. The layer's copies are spectators, and whatever the equation names is added to them. Every structure has that same count, which stay whole on the slab but are arranged anew, and its energy is taken against the layer alone, as its own search arranged it, which needn't be the lowest way. What is added can squeeze the spectators into the rest of a small cell, which can cost more than on a wide face at this coverage. Only a metal atom that is added, bare or in a complex, may bond to spectators, and not if one of its ligands is their like. Any other bond to one counts as another species, and so as another step. Whether such a layer would form, or last at a process's temperature, isn't tested here. Each reactant and product is at its lowest found, in a cell of its own with the whole layer. But SiH3CH3* was sought by landing the free molecule, so a lower form may lie behind a barrier. A path may pass through such a form, and the values still count from the given one.", "the_layer_alone_in_rev-vdW-DF2": {"copies_by_their_bonds": {"C to 1 Si": 8, "C to 1 Ir": 6}}, "search": "The learned potential PET-MAD began 18 scans and 40 guesses with the bonds half made, tried tops in 64 further arrangements of the spectators, and refined the lowest. DFT tried 3 of its lowest paths, and a lower one may exist. Moves between sites, of the spectators too, are taken to be faster than the step.", "known_errors": ["Against 15 barriers of small molecules on Ru, Rh, Ir and NiAl, derived from measurements (three are those of functionals that match molecular beams, one of them RPBE), the mean absolute error was 0.41 eV (46% of the mean size) in rev-vdW-DF2, 0.50 (55%) in r²SCAN+rVV10, 0.35 (39%) in optB88-vdW and 0.16 (18%) in RPBE. On average rev-vdW-DF2 put the 7 from the gas 0.56 eV (77%) too low, the 5 splittings on the surface 0.29 eV (31%) too low and the 3 recombinations 0.28 eV (22%) too high. In rev-vdW-DF2, 29 differences between them of over 0.2 eV (0.87 on average) were 58% off, and 86% had the right sign. So rev-vdW-DF2 missed our pass mark (0.2 eV and 25%, with differences under 50% off and 85% right in sign). RPBE met it. Trends between faces are barely tested. No measured case had a halogen, a precursor or a large ligand, or was on Mo or a silicide.", "That check is of clean faces. Among spectators only two values were checked, water's binding among O on Ru and CO's barrier to burning among O on Rh (with 0.44 of a layer, against the measured 0.5), and the mean absolute error was 0.18 eV (20% of the mean size) in rev-vdW-DF2, 0.33 (37%) in r²SCAN+rVV10, 0.18 (21%) in optB88-vdW and 0.27 (30%) in RPBE. These are too few for a pass.", "A lower arrangement may exist. A fragment that is no step's reactant has seldom had such a start.", "Of 161 random states and tops on covered faces, a search twice as long from another seed found one lower by over 0.1 eV for 29 (18%), by 1.12 eV at most, and only a higher one for 25. It found one for 1 of the 2 that had none.", "In 14 random cases with no spin in the narrower cells, VASP's r²SCAN+rVV10 gave the saddles' heights over their two ends within 0.008 eV of this program's on average (1.0% of their mean size), and 0.04 eV at worst."], "outcome": "The top is a saddle that was converged on DFT's forces, with a negative curvature along its mode. DFT relaxations from its two sides gave the structures before and after it. Those could stop at 0.05 eV/Å, so either may be a shelf and no true minimum.", "top_above_the_reactants_eV": {"covered": {"r²SCAN+rVV10": 2.94, "optB88-vdW": 3.01, "RPBE": 3.56}, "clean": {"rev-vdW-DF2": 1.51, "r²SCAN+rVV10": 1.5, "optB88-vdW": 1.61, "RPBE": 1.75}}, "top_above_the_free_molecule_eV": {"covered": {"r²SCAN+rVV10": 2.67, "optB88-vdW": 2.66, "RPBE": 3.71, "signs": "agree"}, "clean": {"rev-vdW-DF2": 1.12, "r²SCAN+rVV10": 1.01, "optB88-vdW": 1.2, "RPBE": 1.89}}, "top_above_the_products_eV": {"covered": {"r²SCAN+rVV10": 3.03, "optB88-vdW": 2.47, "RPBE": 1.92}, "clean": {"rev-vdW-DF2": 3.04, "r²SCAN+rVV10": 3.31, "optB88-vdW": 2.97, "RPBE": 3.05}}, "reaction_energy_eV": {"covered": {"rev-vdW-DF2": 0.21, "r²SCAN+rVV10": -0.1, "optB88-vdW": 0.54, "RPBE": 1.64, "range": "1.74 eV, 280% of their mean size (0.64 eV without RPBE)", "signs": "differ"}, "clean": {"rev-vdW-DF2": -1.53, "r²SCAN+rVV10": -1.81, "optB88-vdW": -1.36, "RPBE": -1.3}}, "rates": {"about": "By transition-state theory, at kT/h over the highest in free energy of the top and the two sides, with no tunnelling, diffusion or count of equivalent paths. Where two fragments meet, a constant is per site, and is to be multiplied by both coverages. The adsorbate's atoms vibrate harmonically on a rigid slab, with imaginary modes and those under 50 cm⁻¹ raised to that, which understates the entropy of what is loosely bound. They leave out the layer's own vibrations and the entropy of its arrangements.", "°C": [200, 300, 400], "forward": {"rev-vdW-DF2_zero_point_change_to_the_top_eV": -0.08, "rev-vdW-DF2_prefactor_over_the_top_at_300_°C_per_s": "2.5e+12", "log10_rate_constant_per_s": {"rev-vdW-DF2": [-17.6, -12.3, -8.6], "r²SCAN+rVV10": [-18.1, -12.7, -8.9], "optB88-vdW": [-18.9, -13.4, -9.5], "RPBE": [-24.7, -18.2, -13.6], "range": [7.1, 5.9, 5.0], "range_without_RPBE": [1.3, 1.1, 0.9]}}, "backward": {"rev-vdW-DF2_zero_point_change_to_the_top_eV": -0.15, "rev-vdW-DF2_prefactor_over_the_top_at_300_°C_per_s": "5.0e+15", "log10_rate_constant_per_s": {"rev-vdW-DF2": [-11.5, -6.6, -3.1], "r²SCAN+rVV10": [-15.2, -9.7, -5.7], "optB88-vdW": [-9.2, -4.7, -1.5], "RPBE": [-3.3, 0.2, 2.6], "range": [11.9, 9.9, 8.3], "range_without_RPBE": [6.0, 5.0, 4.2]}}, "from_the_gas": {"about": "Of an ideal gas that is trapped at every collision, and then either leaves or takes this step, on 15 sites a nm². It assumes a free way to where the path begins, which may be a ready hole in the layer, so the real chance may be orders of magnitude lower.", "collisions_per_site_and_s_at_10_Pa": [12000.0, 11000.0, 10000.0], "log10_chance_per_collision_if_the_way_in_is_free": {"rev-vdW-DF2": [-30.4, -25.3, -21.8], "r²SCAN+rVV10": [-30.6, -25.5, -21.9], "optB88-vdW": [-30.6, -25.5, -21.9], "RPBE": [-41.7, -34.7, -29.7], "range": [11.3, 9.4, 7.9], "range_without_RPBE": [0.2, 0.2, 0.1]}}}, "in_rev-vdW-DF2": {"apart": {"SiH3CH3*": "it lies clear of the slab", "CH3*": "C to 1 Ir", "SiH3*": "Si to 2 Ir; H to 1 Ir"}, "along_the_path": {"before": {"eV_against_the_top_on_the_structures_mesh": -1.77, "parting_C1–Si5_Å": 1.88, "bonded": "it lies clear of the slab"}, "top": {"eV_against_the_top_on_the_structures_mesh": 0.0, "parting_C1–Si5_Å": 2.65, "bonded": "C to 1 Si"}, "after": {"eV_against_the_top_on_the_structures_mesh": -0.3, "parting_C1–Si5_Å": 3.89, "bonded": "C to 1 Si"}}, "at_the_top": {"bonds_to_the_slab_Å": {"C1–Si(s)": [2.01]}, "own_bonds_Å": {"C1–H2": 1.09, "C1–H3": 1.09, "C1–H4": 1.09, "Si5–H6": 1.49, "Si5–H7": 1.49, "Si5–H8": 1.49}, "bader_charge_e": -0.32, "bader_charges_e": {"C1": -0.6, "H2": 0.04, "H3": 0.03, "H4": 0.03, "Si5": 2.11, "H6": -0.65, "H7": -0.65, "H8": -0.64}, "work_function_eV": {"the_layer_alone": 4.3, "with_it": 4.05}, "moment_of_the_cell_μB": 0.5, "wavenumbers_cm-1": "330i 26 38 43 180 221 222 253 269 331 656 837 844 898 906 908 1364 1375 2128 2180 2183 2957 3090 3100", "to_the_nearest_spectators_Å": ["H3–H(l) 2.04", "H3–H(l) 2.09", "H4–H(l) 2.20"], "structure_Å": "C1 0.00 0.00 1.85; H2 -0.54 0.89 2.20; H3 1.08 0.06 1.98; H4 -0.44 -0.95 2.17; Si5 0.38 -0.06 4.47; H6 -0.16 -1.37 4.93; H7 1.87 0.00 4.61; H8 -0.29 1.08 5.14; Si(s) -0.22 0.02 -0.15; H(l) 1.95 -1.59 1.13; H(l) 1.59 2.08 1.99; H(l) -1.94 -2.55 2.35"}}, "notes": ["In RPBE the reactant lies above the free molecule at this structure, so barriers and rates from that state mean little there."], "doubts": ["Some of these results are doubtful; see the notes after them."], "notes_on_the_results": {"doubts": ["On PET-MAD 8 of 40 starts of SiH3CH3* on the clean face broke up, so it may split as it lands. Its state is only the lowest that stayed whole.", "In rev-vdW-DF2 2 of 5 starts of SiH3* on the clean face didn't stay as they were. The lowest of those became SiH2* + H*, 0.30 eV below the given state, which may be short-lived.", "Past the top one product has yet to bond to the surface. DFT didn't follow the rest of the way, so the barrier may be too low."]}, "run_times": ["a search for a fragment's layers with the learned potential PET-MAD (176 atoms): 4,402 s on 16 vCPUs (AMD EPYC).", "anneals by molecular dynamics, and relaxations with a learned potential, and not DFT (152 atoms): 132 s on one shared H100.", "relaxations with a learned potential, and not DFT (152 atoms): 1 s on one shared H100.", "rev-vdW-DF2 relaxation of a slab in our DFT code, 5 runs (152 atoms): 154 to 373 s each on 16 vCPUs (AMD EPYC, Intel Xeon).", "rev-vdW-DF2 single point on a slab in our DFT code, with a search for lower electronic states, 5 runs (152 to 160 atoms): 42 to 774 s each on 16 vCPUs (AMD EPYC, Intel Xeon).", "a search for a fragment's poses with the learned potential PET-MAD (104 atoms): 305 s on 16 vCPUs (AMD EPYC).", "a search for a step's saddles with the learned potential PET-MAD, 2 runs (104 to 160 atoms): 4,539 to 5,036 s each on 16 vCPUs (AMD EPYC).", "a search for a fragment's poses among spectators with the learned potential PET-MAD (160 atoms): 603 s on 16 vCPUs (AMD EPYC).", "rev-vdW-DF2 search for a saddle and its ends in our DFT code, with the learned potential PET-MAD choosing the steps, 2 runs (160 atoms): 3,696 to 4,761 s each on 16 vCPUs (Intel Xeon).", "r²SCAN+rVV10 single point on a slab in our DFT code, with a search for lower electronic states, 3 runs (152 to 160 atoms): 244 to 1,165 s each on 16 vCPUs (AMD EPYC, Intel Xeon).", "optB88-vdW single point on a slab in our DFT code, with a search for lower electronic states, 3 runs (152 to 160 atoms): 99 to 507 s each on 16 vCPUs (Intel Xeon).", "RPBE single point on a slab in our DFT code, with a search for lower electronic states, 3 runs (152 to 160 atoms): 35 to 667 s each on 16 vCPUs (AMD EPYC, Intel Xeon).", "rev-vdW-DF2 force constants of an adsorbate by finite differences in our DFT code, 4 runs (160 atoms): 820 to 1,476 s each on 16 vCPUs (Intel Xeon)."]}